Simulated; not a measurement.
{"formula": "BaSe", "space_group": "Fm-3m", "property": "an insulator's gap by GW with its levels iterated, and r²SCAN's screening held", "method": {"name": "evGW₀, starting from the crystal as relaxed in r²SCAN+rVV10", "program": "VASP 6.6.1; our DFT code", "as_run": ["evGW₀, by VASP on top of our DFT code's G₀W₀, on the structure that r²SCAN+rVV10 relaxed in our DFT code, without spin–orbit coupling or phonons. The levels in G are iterated, while the orbitals and the screening stay r²SCAN's."], "by_quantity": ["band gap, least direct gap: evGW₀"], "in_general": "The quasiparticle levels are put back into the Green's function until they reproduce themselves, while the orbitals and the screening stay r²SCAN's. That suits s and p semiconductors, and fails where r²SCAN's bands are poor. Spin–orbit coupling and phonons are left out. On nine simple solids it missed measured gaps, with phonons' effect removed, by 0.1 eV on average and 0.4 at worst. Our DFT code calculates the first step and VASP the further cycles. Our own scripts extrapolate the first step in plane waves and k-points, add the cycles' change, and interpolate onto denser bands."}, "notes": ["evGW₀, by VASP on top of our DFT code's G₀W₀, on the structure that r²SCAN+rVV10 relaxed in our DFT code, without spin–orbit coupling or phonons. The levels in G are iterated, while the orbitals and the screening stay r²SCAN's."], "structure": {"cell": {"a": 6.608}, "sites": [["Ba", "4a", 0, 0, 0], ["Se", "4b", 0.5, 0.5, 0.5]], "relaxed_in": "r²SCAN+rVV10", "starting_structure": "a measured one from the Crystallography Open Database"}, "values": {"band_gap_by_evGW₀_in_eV": 3.79, "least_direct_gap_by_evGW₀_in_eV": 4.01}, "notes_on_the_results": {"notes": ["Band gap by evGW₀: 3.79 eV, indirect, from Γ to X. The least direct gap is 4.01 eV, at X.", "Between the two edge states r²SCAN gives a gap of 2.36 eV, one step of GW from it gives 3.59 and evGW₀ gives 3.79.", "One step keeps only the share Z of the correction, 0.78 at the top and 0.82 at the bottom, and iterating the levels restores part of the rest.", "Convergence: the first step is our DFT code's, extrapolated in its k-mesh and basis, with a remainder that is fitted to higher cutoffs in small cells. What the cycles add to it is VASP's, on 27 k-points with the screening cut off at 100 eV. The numerical error is about ±0.09 eV, its largest part from the first step's extrapolations."], "on_the_method": {"caveats": ["The numerical error is about ±0.09 eV, its largest part from the first step's extrapolations."], "uncertainty_of_the_calculation": {"band gap": "0.09 eV"}}}, "run_times": {"this_calculation": ["Our DFT code, G₀W₀@r²SCAN quasiparticle energies with their ground state, 6 runs (2 atoms): from 2 s (2×2×2 k-mesh, 177 bands, 100 eV screening cutoff) to 2.8 min (2×2×2 k-mesh, 1,324 bands, 400 eV screening cutoff) on 4 vCPUs (Intel Xeon), summing to 3.8 min.", "Our DFT code, r²SCAN+rVV10 single point with band energies (2 atoms, 5×5×5 k-mesh, bands at 7 k-points): 2 s on 4 vCPUs (Intel Xeon)."]}}